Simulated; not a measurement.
{"formula": "CsPCl4", "space_group": "C2/m", "property": "relaxed structure and formation energy", "method": {"name": "r²SCAN+rVV10", "program": "dft", "known_error": "On layered crystals in our tests, it missed measured formation enthalpies by 0.08 eV per atom and volumes by 1.9% on average. Its competing phases and elements may have used any of our builds. Put on one zero, their energies agreed within 0.13 meV per atom in nine of ten, but about one magnetic run in fifty ended in another state."}, "notes": ["The hull is built from a list of measured and predicted phases of these elements, in the same method. Most of those were relaxed by a learned potential and then loosely by DFT, which in a few left the potential's cell as it was.", "A label such as Cl1 counts that element's sites, in the structure's order.", "The formation energy is relative to bcc Cs, black P (measured enthalpies usually start from red P or else from white P, which lies higher) and Cl₂ molecules.", "Our list of phases has no other structure of this formula, so none was compared.", "The gap of a halide in r²SCAN+rVV10 is typically 25 to 35% too narrow, by our tests."], "caution": "Some of these results are doubtful; see the notes after them.", "structure": {"cell": {"a": 9.746, "b": 7.841, "c": 11.063, "beta": 109.75}, "sites": [["Cs", "4i", 0.1708, 0, 0.8637], ["P", "4i", 0.4702, 0, 0.7592], ["Cl", "4g", 0, 0.2659, 0], ["Cl", "4i", 0.307, 0, 0.2014], ["Cl", "8j", 0.0865, 0.2967, 0.3721]], "relaxed_in": "r²SCAN+rVV10", "before_relaxation": {"source": "a calculated one from the Alexandria database", "space_group": "C2/m", "cell": {"a": 9.768, "b": 8.496, "c": 12.726, "beta": 109.35}, "sites": [["Cs", "4i", 0.1911, 0, 0.9045], ["P", "4i", 0.462, 0, 0.7464], ["Cl", "4g", 0, 0.2679, 0], ["Cl", "4i", 0.3144, 0, 0.2109], ["Cl", "8j", 0.0889, 0.3121, 0.3651]]}}, "values": {"formation_energy_eV_per_atom": -1.308, "energy_above_hull_meV_per_atom": 65, "cohesive_energy_eV_per_atom": 2.9, "band_gap_eV": 3.66, "gap_is_direct": false, "least_direct_gap_eV": 3.79, "density_g_per_cm3": 2.55, "volume_Å3_per_atom": 33.16, "magnetic_order": "none", "dimensions_of_bonding": 2, "is_polar": false, "nearest_neighbours_Å": {"P–Cl": 2.06, "Cs–Cl": 3.33}, "neighbours": {"Cs": "9 Cl at 3.33 to 4.01 Å and 1 P at 3.48 Å [3 more P at 4.36 to 4.45 Å]", "P": "3 Cl (1 at 2.06 and 2 at 2.10 Å) and 1 Cs at 3.48 Å", "Cl1": "2 P at 3.17 Å and 4 Cs (2 at 3.33 and 2 at 3.56 Å)", "Cl2": "1 P at 2.06 Å and 3 Cs (1 at 3.52 and 2 at 4.01 Å)", "Cl3": "1 P at 2.10 Å and 1 Cs at 3.75 Å"}, "lowest_mixture_of_other_formulas": [{"formula": "Cs3P2Cl9", "space_group": "P-3m1", "share_of_atoms": 0.778, "formation_energy_eV_per_atom": -1.515, "structure_is_by_analogy": true}, {"formula": "PCl3", "space_group": "P2_12_12_1", "share_of_atoms": 0.222, "formation_energy_eV_per_atom": -0.875, "structure_is_by_analogy": true}], "energy_above_that_mixture_meV_per_atom": 65}, "notes_on_the_results": {"notes": ["DFT reaches this structure both by itself and after a learned potential has taken the relaxation's first steps. No distortion of lower symmetry was looked for, except any that an order of spins or orbitals brings, so the crystal may be unstable against one.", "The crystal's relaxation moved far from the starting structure.", "The strongest bonds, judged by their lengths, form layers, and the shortest contact between those is Cl–Cl at 3.55 Å.", "No moments survive from a start with parallel spins.", "The band gap is indirect, from Γ to the zone-boundary point k = (1, 0, 0). The least direct gap lies at a point near k = (0.19, 0, −0.05). Here k is in the reciprocal axes of the conventional cell."]}, "run_times": {"relaxation_and_ground_state": ["The learned potential PET-MAD, first guess at the structure, which DFT may not use (12 atoms): 19 s on 4 vCPUs (AMD EPYC).", "r²SCAN+rVV10 single point, 2 runs (12 atoms, spin-polarised): 16 s (30 k-points) and 28 s (24 k-points) on 4 vCPUs.", "r²SCAN+rVV10 relaxation, 4 runs (12 atoms): from 9 s (16 k-points, 7 steps) to 11 s (30 k-points, 11 steps) on 16 vCPUs (AMD EPYC), summing to 38 s.", "r²SCAN+rVV10 single point with band energies, 2 runs (12 atoms, 30 k-points): 7 s (bands at 40 k-points) and 10 s (bands at 78 k-points) on 16 vCPUs (AMD EPYC).", "r²SCAN+rVV10 single point with band energies (12 atoms, 30 k-points, bands at 15 k-points): 33 s on 4 vCPUs (Intel Xeon).", "Together these used 21 vCPU-minutes."]}}